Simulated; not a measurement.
{"material": "amorphous Y₃₇Hf₃₃Zr₃₀ oxide", "family": "amorphous high-κ oxides", "design": {"base": "Zr", "second": "Y", "second_percent": 37, "third": "Hf", "third_percent": 33, "fourth": null, "fourth_percent": 0, "nitrogen": 0}, "nominal_atomic_percent": {"Hf": 11.72, "O": 64.48, "Y": 13.14, "Zr": 10.66}, "method": "The learned potential PET-MAD-S 1.6 cooled 6 melts of about 101 atoms (starting temperature 4300 to 4500 K) at 95 to 290 K/ps, with its pressure corrected to DFT's, to 45% of their starting temperature, and then to 300 K in a few ps. r²SCAN+rVV10 then relaxed each glass's atoms and volume at 0 K. Springs kept the hot anions from pairing. So fast a quench leaves more disorder than a real glass has, and the composition may really crystallise or unmix. VASP then calculated the cells in r²SCAN+rVV10 at one k-point, without spin. A cell counts as relaxed if no force is over 0.15 eV/Å. A learned potential proposes how the ions follow a strain or a field, and directions in which it slides are pinned. That can leave one cell's modulus a fifth too high. The moduli are Voigt's averages, an upper bound. Neighbours are counted within 1.32 times the cation's usual distance to its three nearest anions, and their means are over the cations. The mean bond length averages each kind of bond's median. The formation energy is from the elements' crystals and molecules, whose runs had their own cutoff and k-meshes, with no correction. The electrons' responses are plain r²SCAN's. The spectrum is of independent electrons on a finer mesh, with the empty bands raised by HSE06's shift. Tauc's line is fitted where α is 30,000 to 200,000 per cm, and no gap is given where it ends well below the cells' lowest transitions. The index is at 633 nm, from ε∞ in a finite field, with that spectrum's dispersion.", "check_against_measurements": {"summary": "Against measurements on dense films and bulk glasses of oxides and oxynitrides, this method's mean error, and its root-mean-square error in a change, were: density 1% low and 5% (45 cases); Young's modulus 18% low and 21% (29 cases); index 1% high and 3% (34 cases); dielectric constant κ 3% low and 37% (76 cases); Tauc gap 13% low and 23% (31 cases, and 1 with no value). Over amorphous materials of all sorts, they were 1% high and 2% for 50 bond lengths, and 1% high and 13% for 53 coordination numbers. No formation energy or thermal conductivity was compared.", "properties": {"density": {"bar": "met", "least_change_taken_as_resolved": "12%"}, "Young's modulus": {"bar": "missed, with an error in a change of 21% (23% among films), against a bar of 11% and 64% for predicting no change", "least_change_taken_as_resolved": "26%"}, "refractive index": {"bar": "missed, with an error in a change of 4.1% among films, against a bar of 3.5% and 19% for predicting no change", "least_change_taken_as_resolved": "7%"}, "dielectric constant κ": {"bar": "missed, with an error in a change of 37% (45% among films), against a bar of 15% and 90% for predicting no change", "least_change_taken_as_resolved": "57%"}, "Tauc gap": {"bar": "missed, with an error in a change of 23%, against a bar of 9% and 39% for predicting no change", "least_change_taken_as_resolved": "26%"}, "mean bond length": {"bar": "missed, with an error in a change of 2.7% among films, against a bar of 2% and 22% for predicting no change", "least_change_taken_as_resolved": "4%"}, "mean coordination number": {"bar": "missed, with an error in a change of 13% (15% among films), against a bar of 10% and 69% for predicting no change", "least_change_taken_as_resolved": "17%"}}}, "known_limit": "In the comparison with measurements, five of nine films with much La or Zr had a calculated κ of 1.6 to 1.8 times the measured one, though two of LaLuO₃ had a third too little. So a rise in κ that comes from adding either may not be real.", "density_g_per_cm3": {"mean": 6.655, "standard_error": 0.024, "cells": 6}, "youngs_modulus_gpa": {"mean": 133.486, "standard_error": 5.254, "cells": 6}, "refractive_index": {"mean": 2.078, "standard_error": 0.004, "cells": 4}, "static_dielectric_constant": {"mean": 21.287, "standard_error": 0.366, "cells": 4}, "tauc_gap_ev": {"mean": 5.27, "standard_error": 0.037, "cells": 4}, "mean_coordination": {"mean": 6.435, "standard_error": 0.058, "cells": 6}, "mean_bond_length_angstrom": {"mean": 2.186, "standard_error": 0.005, "cells": 6}, "formation_energy_ev_per_atom": {"mean": -3.763, "standard_error": 0.005, "cells": 6}, "reuss_lower_bound_on_youngs_modulus_gpa": 121.908, "neighbours": {"Hf": {"O": {"number": 6.38, "median_distance_angstrom": 2.105}}, "O": {"Hf": {"number": 1.156, "median_distance_angstrom": 2.105}, "Y": {"number": 1.357, "median_distance_angstrom": 2.311}, "Zr": {"number": 1.033, "median_distance_angstrom": 2.112}}, "Y": {"O": {"number": 6.65, "median_distance_angstrom": 2.311}}, "Zr": {"O": {"number": 6.231, "median_distance_angstrom": 2.112}}}, "spectrum": {"note": "Near and below the gap it includes the defect states that so fast a quench leaves.", "photon_energy_ev": [4.3, 4.8, 5.3, 5.8, 6.3, 6.8, 7.3, 7.8, 8.3], "epsilon_2": [0.0, 0.0, 0.039, 0.412, 1.398, 2.723, 3.952, 4.85, 5.413]}, "notes_on_the_results": {"remarks": ["1 of the 6 melts showed Bragg peaks at first, and ended amorphous only when cooled again, faster.", "HSE06's highest filled and lowest empty levels at Γ, which may be a defect's, lie 4.93, 5.08, 5.30, 5.16 eV apart in the cells. It puts the six levels on each side of the gap 1.10 eV further apart, on average, than r²SCAN does.", "Tauc's line is fitted to the cells' mean r²SCAN spectrum of independent electrons, raised by that much, where α is 30,000 to 200,000 cm⁻¹. α first reaches 10,000 cm⁻¹ at 5.50 eV and 100,000 cm⁻¹ at 6.10 eV.", "The cells' own indices are 2.077, 2.068, 2.082, 2.085, and those cells' mean density is 6.683 g/cm³."]}, "run_times": ["melt and quench on the learned potential PET-MAD-S 1.6 (with VASP's single points, to correct its pressure), 6 runs (96 to 104 atoms): 3,827 to 6,324 s each on 4 vCPUs (Intel Xeon).", "r²SCAN+rVV10 relaxation in VASP, 6 runs (96 to 104 atoms): 226 to 571 s each on 16 vCPUs (AMD EPYC, Intel Xeon).", "r²SCAN response to a field in VASP, 4 runs (99 to 104 atoms): 1,724 to 2,343 s each on 16 vCPUs (AMD EPYC, Intel Xeon).", "r²SCAN+rVV10 force constants in VASP, 4 runs (99 to 104 atoms): 506 to 872 s each on 16 vCPUs (AMD EPYC, Intel Xeon).", "r²SCAN+rVV10 elastic constants in VASP, 6 runs (96 to 104 atoms): 928 to 1,851 s each on 16 vCPUs (AMD EPYC).", "HSE06 levels in VASP, 4 runs (99 to 104 atoms): 217 to 479 s each on 16 vCPUs (AMD EPYC, Intel Xeon).", "r²SCAN optical spectrum in VASP, 4 runs (99 to 104 atoms): 576 to 986 s each on 16 vCPUs (AMD EPYC, Intel Xeon)."]}